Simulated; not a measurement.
{"formula": "TiWCo6", "space_group": "Cmmm", "property": "magnetic ground state among collinear orders", "method": {"name": "r²SCAN", "program": "dft", "known_error": "On metals of V to Ni other than oxides and halides in our tests, it told rightly whether a magnet has a net moment or is an antiferromagnet in 82 of 96, made strong magnets' net moments 14% too large on average, and gave moments to 13 of 22 that have no magnetic order. Its competing phases and elements may have used any of our builds. Put on one zero, their energies agreed within 0.13 meV per atom in nine of ten, but about one magnetic run in fifty ended in another state."}, "notes": ["The moments are spins alone, and a site's is that within a sphere whose radius is about 0.4 of its atom's shortest bond.", "A label such as Ti1 counts that element's sites, in the structure's order.", "The values with spin–orbit coupling rest on a further run, with no atom moved and the spins started along c. All the others leave it out.", "Moments that are too large can reverse the polarisation's sign, as they do in iron.", "r²SCAN puts the magnetic metals Cr, Fe and Co too low in energy beside many of their compounds, so one that has been made can seem unstable, most of all where that element is among its competing phases.", "In our tests r²SCAN made most magnetic metals' net moments too large, a few by over half. A weak moment can be several times too large, and even a large one may not be real."], "caution": "Some of these results are doubtful; see the notes after them.", "values": {"magnetic_order": "ferrimagnetic", "kind_of_order_is_decided_in_this_method": true, "net_moment_μB_per_formula_unit": 3.7, "magnetisation_T": 0.47, "site_moments_μB": {"Ti1": -0.53, "Ti2": -0.47, "W1": -0.28, "W2": -0.33, "Co1": 1.49, "Co2": 0.72, "Co3": 0.38, "Co4": 0.63, "Co5": 0.9, "Co6": 1.12, "Co7": 0.67}, "spin_polarisation_at_fermi_level_percent": -90, "with_spin_orbit": {"sizes_of_spin_moments_μB": {"Ti": 0.5, "W": 0.3, "Co": {"from": 0.4, "to": 1.49}}, "net_spin_moment_μB_per_formula_unit": 3.74}, "without_it_on_the_same_k_points": {"sizes_of_spin_moments_μB": {"Ti": 0.5, "W": 0.3, "Co": {"from": 0.39, "to": 1.49}}, "net_spin_moment_μB_per_formula_unit": 3.72}, "list_of_orders": [{"order": "the ground state's order (spins opposed in all of the Co2–Ti1 pairs at 2.48 Å, none of the Co6–Co6 pairs at 2.50 Å, none of the Co7–Co7 pairs at 2.51 Å, none of the Co1–Co6 pairs at 2.51 Å and none of the Co6–Co7 pairs at 2.53 Å)", "energy_meV_per_magnetic_atom": 0}, {"order": "spins opposed in all of the Co2–Ti1 pairs at 2.48 Å, none of the Co6–Co6 pairs at 2.50 Å, none of the Co7–Co7 pairs at 2.51 Å, none of the Co1–Co6 pairs at 2.51 Å and all of the Co6–Co7 pairs at 2.53 Å (0.3 μB on Ti and 0.7 to 1.5 μB on only 5/6 of the Co)", "energy_meV_per_magnetic_atom": 21}, {"order": "spins opposed in none of the Co6–Co6 pairs at 2.50 Å, half of the Co7–Co7 pairs at 2.51 Å, none of the Co1–Co6 pairs at 2.51 Å and none of the Co6–Co7 pairs at 2.53 Å (no moment on Ti)", "energy_meV_per_magnetic_atom": 22}]}, "structure": {"cell": {"a": 7.156, "b": 10.086, "c": 10.09}, "sites": [["Ti", "4i", 0, 0.2542, 0], ["Ti", "4k", 0, 0, 0.2534], ["W", "4j", 0, 0.2495, 0.5], ["W", "4l", 0, 0.5, 0.2487], ["Co", "2a", 0, 0, 0], ["Co", "2b", 0.5, 0, 0], ["Co", "2c", 0.5, 0, 0.5], ["Co", "2d", 0, 0, 0.5], ["Co", "8n", 0, 0.2507, 0.2513], ["Co", "16r", 0.2515, 0.3758, 0.1251], ["Co", "16r", 0.248, 0.3744, 0.3759]], "relaxed_in": "r²SCAN", "starting_structure": "a calculated one from the Alexandria database"}, "ground_state": {"method": "r²SCAN", "program": "dft", "energy_above_hull_meV_per_atom": 90}, "notes_on_the_results": {"notes": ["By their coarse meshes of k-points, the list's energies can be several meV off.", "The polarisation is averaged over about 0.1 eV, and is negative since it favours the minority spin.", "This is the lowest state found from 91 collinear starts. The list's distances and energies, per magnetic atom, are from rougher runs with fewer k-points, on the structure relaxed from parallel spins. Some spins of a parallel start turned over by themselves, so there is no relaxed parallel state to compare with. The list leaves out further states, from +26 up. The atoms that count as magnetic here are 96% of the Co."]}}